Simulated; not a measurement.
{"formula": "SrWO4", "space_group": "I4_1/a", "property": "relaxed structure and ground state", "method": {"name": "LDA", "program": "dft", "in_general": "The crystal is relaxed with density functional theory in a plane-wave PAW code, using LDA, the local density approximation, with spin. DFT starts from a learned potential's guess (PET-MAD or PET-OMat) where that lies near the starting structure, and from the starting structure too where the guess goes far. A few collinear magnetic orders are tried wherever a moment survives, and the relaxation keeps the starting symmetry unless such an order lowers it. All this is at 0 K, for perfectly ordered crystals, without zero-point energy, spin–orbit coupling, a Hubbard U or long-range dispersion forces.", "caveats": ["Its PAW files were made for PBE, and in tests two programs' LDA formation energies typically differed by 0.01 eV per atom, and by 0.02 in oxides."]}, "values": {"volume_Å3_per_atom": 13.74, "density_g_per_cm3": 6.75, "formation_energy_eV_per_atom": -2.961, "band_gap_eV": 4.42, "least_direct_gap_eV": 4.42, "magnetic_order": "none"}, "structure": {"origin_choice": 2, "cell": {"a": 5.338, "c": 11.576}, "sites": [["Sr", "4a", 0, 0.25, 0.125], ["W", "4b", 0, 0.25, 0.625], ["O", "16f", 0.1499, 0.0158, 0.7101]], "relaxed_in": "LDA", "starting_structure": "a calculated one from the Materials Project", "before_relaxation": {"space_group": "I4_1/a", "origin_choice": 2, "cell": {"a": 5.44, "c": 11.94}, "sites": [["Sr", "4a", 0, 0.25, 0.125], ["W", "4b", 0, 0.25, 0.625], ["O", "16f", 0.1422, 0.0144, 0.708]]}}, "notes_on_the_results": {"notes": ["Relaxed SrWO₄: space group I4_1/a, 12 atoms in the primitive cell, 13.74 Å³ per atom, 6.75 g/cm³", "Neighbours: Sr has 8 O (4 at 2.51 and 4 at 2.55 Å) [SrO₈ triangular dodecahedron]. W has 4 O at 1.78 Å [WO₄ tetrahedron]. O has 1 W at 1.78 Å and 2 Sr at 2.51 and 2.55 Å. The shortest Sr–W distance is 3.77 Å, Sr–Sr 3.94 Å and W–W 3.94 Å.", "Formation energy: −2.961 eV per atom, from fcc Sr (space group Fm-3m), bcc W (space group Im-3m) and O₂ molecules.", "Magnetism: no moments survive from a start with parallel spins.", "Band gap (LDA): 4.42 eV, direct, at Γ."]}, "run_times": {"this_calculation": ["LDA single point, 2 runs (12 atoms): 9 s (75 k-points, spin-polarised) and 16 s (245 k-points) on 4 vCPUs.", "LDA relaxation (12 atoms, 75 k-points, 6 steps): 6 s on 4 vCPUs (AMD EPYC).", "LDA single point with band energies, 2 runs (12 atoms, 75 k-points): 4 s (bands at 3 k-points) and 6 s (bands at 80 k-points) on 4 vCPUs (AMD EPYC).", "Together these used 2.7 vCPU-minutes."]}}